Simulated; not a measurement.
{"formula": "Ca2Al2O5", "space_group": "Fmmm", "property": "infrared spectrum", "method": {"name": "r²SCAN, from the harmonic vibrations at Γ and the Born charges", "program": "dft", "known_error": "In our tests of r²SCAN on 200 measured infrared and Raman lines of 41 crystals, half of the frequencies were within 1.6% and nine in ten within 7%, soft ones worst, but no intensity was compared with a measurement."}, "notes": ["By symmetry, the optical modes are 7Ag + 5B1g + 6B2g + 6B3g, seen in Raman spectra alone; 9B1u + 7B2u + 8B3u, seen in infrared spectra alone; and 3Au, seen in neither.", "Only a few kinds of bond are examined in naming a mode's motion, so it may also stretch others.", "The lines are at their harmonic, transverse frequencies. Stability away from Γ wasn't calculated. Intensities are areas, averaged over directions and for a mole of the formula as it's written. A relative one has the largest as 100, and is null where symmetry forbids the line. Brackets give the direction of the field that is absorbed. Only the main shares of the kinetic energy are given.", "The remaining notes are on the crystal's structure and ground state.", "The crystal lies 28 meV per atom above another structure of this formula, a measured one (COD 9002389) in space group Ima2.", "The gap in r²SCAN is typically 20 to 30% too narrow, by our tests."], "structure": {"cell": {"a": 7.439, "b": 7.616, "c": 14.447}, "sites": [["Ca", "16m", 0, 0.227, 0.1437], ["Al", "8d", 0.25, 0, 0.25], ["Al", "8g", 0.3232, 0, 0], ["O", "8f", 0.25, 0.25, 0.25], ["O", "8h", 0, 0.3356, 0], ["O", "8i", 0, 0, 0.2619], ["O", "16n", 0.2185, 0, 0.1082]], "relaxed_in": "r²SCAN", "starting_structure": "a calculated one from the Alexandria database"}, "values": {"infrared_active_lines": 24, "strongest_line_cm-1": 474, "its_intensity_km_per_mol": 1042, "total_intensity_km_per_mol": 6400, "highest_polar_longitudinal_frequency_cm-1": 905, "lines": [{"frequency_cm-1": 153, "symmetry": "B1g", "relative_intensity": null, "raman_active": true, "kinetic_energy": "O 83%"}, {"frequency_cm-1": 182, "symmetry": "B3g", "relative_intensity": null, "raman_active": true, "kinetic_energy": "Ca 92%"}, {"frequency_cm-1": 184, "symmetry": "B2u (∥ b)", "relative_intensity": 15, "raman_active": false, "kinetic_energy": "Ca 63%, O 19%, Al 17%"}, {"frequency_cm-1": 186, "symmetry": "B3u (∥ a)", "relative_intensity": 23, "raman_active": false, "kinetic_energy": "Ca 35%, O 34%, Al 31%"}, {"frequency_cm-1": 193, "symmetry": "B2g", "relative_intensity": null, "raman_active": true, "kinetic_energy": "Ca 100%"}, {"frequency_cm-1": 198, "symmetry": "B1u (∥ c)", "relative_intensity": 1, "raman_active": false, "kinetic_energy": "Ca 75%, Al 20%"}, {"frequency_cm-1": 203, "symmetry": "Au", "relative_intensity": null, "raman_active": false, "kinetic_energy": "Ca 89%"}, {"frequency_cm-1": 215, "symmetry": "B1g", "relative_intensity": null, "raman_active": true, "kinetic_energy": "Ca 91%"}, {"frequency_cm-1": 222, "symmetry": "Ag", "relative_intensity": null, "raman_active": true, "kinetic_energy": "Ca 90%"}, {"frequency_cm-1": 227, "symmetry": "B2g", "relative_intensity": null, "raman_active": true, "kinetic_energy": "O 83%, Al 17%"}, {"frequency_cm-1": 234, "symmetry": "B3g", "relative_intensity": null, "raman_active": true, "kinetic_energy": "O 87%"}, {"frequency_cm-1": 239, "symmetry": "B1u (∥ c)", "relative_intensity": 10, "raman_active": false, "kinetic_energy": "Al 60%, Ca 25%, O 16%", "motion": "stretches Al–O"}, {"frequency_cm-1": 256, "symmetry": "B3g", "relative_intensity": null, "raman_active": true, "kinetic_energy": "Ca 60%, O 40%"}, {"frequency_cm-1": 269, "symmetry": "B3u (∥ a)", "relative_intensity": 6, "raman_active": false, "kinetic_energy": "Al 61%, O 35%"}, {"frequency_cm-1": 272, "symmetry": "B2u (∥ b)", "relative_intensity": 17, "raman_active": false, "kinetic_energy": "O 50%, Al 34%, Ca 16%"}, {"frequency_cm-1": 275, "symmetry": "Ag", "relative_intensity": null, "raman_active": true, "kinetic_energy": "O 81%"}, {"frequency_cm-1": 294, "symmetry": "B2u (∥ b)", "relative_intensity": 43, "raman_active": false, "kinetic_energy": "Ca 63%, O 37%"}, {"frequency_cm-1": 297, "symmetry": "B1u (∥ c)", "relative_intensity": 37, "raman_active": false, "kinetic_energy": "O 78%, Ca 19%"}, {"frequency_cm-1": 309, "symmetry": "Au", "relative_intensity": null, "raman_active": false, "kinetic_energy": "O 90%"}, {"frequency_cm-1": 312, "symmetry": "B3g", "relative_intensity": null, "raman_active": true, "kinetic_energy": "O 81%, Ca 19%"}, {"frequency_cm-1": 328, "symmetry": "B3u (∥ a)", "relative_intensity": 30, "raman_active": false, "kinetic_energy": "Al 61%, Ca 20%, O 19%"}, {"frequency_cm-1": 345, "symmetry": "B1u (∥ c)", "relative_intensity": 9, "raman_active": false, "kinetic_energy": "O 72%"}, {"frequency_cm-1": 355, "symmetry": "Ag", "relative_intensity": null, "raman_active": true, "kinetic_energy": "Ca 87%"}, {"frequency_cm-1": 361, "symmetry": "B2g", "relative_intensity": null, "raman_active": true, "kinetic_energy": "O 64%, Al 36%"}, {"frequency_cm-1": 366, "symmetry": "B1u (∥ c)", "relative_intensity": 6, "raman_active": false, "kinetic_energy": "O 67%, Al 18%, Ca 15%"}, {"frequency_cm-1": 371, "symmetry": "B3u (∥ a)", "relative_intensity": 5, "raman_active": false, "kinetic_energy": "O 81%, Al 16%"}, {"frequency_cm-1": 374, "symmetry": "B2u (∥ b)", "relative_intensity": 2, "raman_active": false, "kinetic_energy": "O 70%, Ca 17%"}, {"frequency_cm-1": 376, "symmetry": "B1g", "relative_intensity": null, "raman_active": true, "kinetic_energy": "O 59%, Al 36%"}, {"frequency_cm-1": 424, "symmetry": "Ag", "relative_intensity": null, "raman_active": true, "kinetic_energy": "O 85%"}, {"frequency_cm-1": 433, "symmetry": "B2u (∥ b)", "relative_intensity": 65, "raman_active": false, "kinetic_energy": "Al 61%, O 36%", "motion": "stretches Al–O"}, {"frequency_cm-1": 447, "symmetry": "B1g", "relative_intensity": null, "raman_active": true, "kinetic_energy": "O 69%, Al 30%"}, {"frequency_cm-1": 448, "symmetry": "B2g", "relative_intensity": null, "raman_active": true, "kinetic_energy": "O 100%", "motion": "stretches Al–O"}, {"frequency_cm-1": 459, "symmetry": "B3u (∥ a)", "relative_intensity": 54, "raman_active": false, "kinetic_energy": "O 54%, Al 46%"}, {"frequency_cm-1": 474, "symmetry": "B1u (∥ c)", "relative_intensity": 100, "raman_active": false, "kinetic_energy": "O 72%, Al 26%"}, {"frequency_cm-1": 499, "symmetry": "Ag", "relative_intensity": null, "raman_active": true, "kinetic_energy": "Al 53%, O 43%"}, {"frequency_cm-1": 499, "symmetry": "B3g", "relative_intensity": null, "raman_active": true, "kinetic_energy": "O 86%"}, {"frequency_cm-1": 538, "symmetry": "Au", "relative_intensity": null, "raman_active": false, "kinetic_energy": "Al 80%", "motion": "stretches Al–O"}, {"frequency_cm-1": 541, "symmetry": "B1g", "relative_intensity": null, "raman_active": true, "kinetic_energy": "O 86%", "motion": "stretches Al–O"}, {"frequency_cm-1": 568, "symmetry": "B1u (∥ c)", "relative_intensity": 2, "raman_active": false, "kinetic_energy": "Al 56%, O 33%"}, {"frequency_cm-1": 570, "symmetry": "B3g", "relative_intensity": null, "raman_active": true, "kinetic_energy": "O 100%"}, {"frequency_cm-1": 590, "symmetry": "B1u (∥ c)", "relative_intensity": 0, "raman_active": false, "kinetic_energy": "O 68%, Al 31%"}, {"frequency_cm-1": 607, "symmetry": "B2u (∥ b)", "relative_intensity": 36, "raman_active": false, "kinetic_energy": "O 56%, Al 44%", "motion": "stretches Al–O"}, {"frequency_cm-1": 624, "symmetry": "B3u (∥ a)", "relative_intensity": 27, "raman_active": false, "kinetic_energy": "O 67%, Al 32%", "motion": "stretches Al–O"}, {"frequency_cm-1": 629, "symmetry": "B2u (∥ b)", "relative_intensity": 17, "raman_active": false, "kinetic_energy": "O 94%", "motion": "stretches Al–O"}, {"frequency_cm-1": 680, "symmetry": "B3u (∥ a)", "relative_intensity": 59, "raman_active": false, "kinetic_energy": "O 82%, Al 18%", "motion": "stretches Al–O"}, {"frequency_cm-1": 682, "symmetry": "Ag", "relative_intensity": null, "raman_active": true, "kinetic_energy": "O 90%", "motion": "stretches Al–O"}, {"frequency_cm-1": 695, "symmetry": "B2g", "relative_intensity": null, "raman_active": true, "kinetic_energy": "O 82%, Al 18%", "motion": "stretches Al–O"}, {"frequency_cm-1": 706, "symmetry": "B3u (∥ a)", "relative_intensity": 1, "raman_active": false, "kinetic_energy": "O 90%", "motion": "stretches Al–O"}, {"frequency_cm-1": 771, "symmetry": "Ag", "relative_intensity": null, "raman_active": true, "kinetic_energy": "O 76%, Al 22%", "motion": "stretches Al–O"}, {"frequency_cm-1": 820, "symmetry": "B2g", "relative_intensity": null, "raman_active": true, "kinetic_energy": "O 71%, Al 29%", "motion": "stretches Al–O"}, {"frequency_cm-1": 826, "symmetry": "B1u (∥ c)", "relative_intensity": 51, "raman_active": false, "kinetic_energy": "O 54%, Al 46%", "motion": "stretches Al–O"}]}, "ground_state": {"method": "r²SCAN", "program": "dft", "energy_above_hull_meV_per_atom": 28, "magnetic_order": "none"}, "notes_on_the_results": {"notes": ["The Born charges, as means over directions and each element's atoms, are 2.37 for Ca, 2.75 for Al and −2.05 for O. A line's dipole needn't follow from the mean Born charges, since their principal values run from −2.54 to −1.74 for O."]}, "run_times": {"this_property": ["r²SCAN DFPT Γ-point phonons, permittivity and Born charges with their ground state (18 atoms, 45 k-points, further k-points of its own for the field's response): 24 s on 16 vCPUs (AMD EPYC)."]}}